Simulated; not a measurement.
{"title": "A matched pair for the selective deposition of Mo: Mo(MeCp)(CO)₂(NO), with AcOH as the inhibitor, on W(110) and on Si₃N₄", "precursor": "Mo(MeCp)(CO)₂(NO) [dicarbonyl(methylcyclopentadienyl)(nitrosyl)molybdenum]", "inhibitor": "AcOH [acetic acid]", "co-reactant": "H₂ [hydrogen]", "series": ["Selective deposition: each precursor, after AcOH [acetic acid], on two surfaces. The first is bare W(110), and the second is amorphous Si₃N₄ with 4.3 NH₂ and 4.3 NH per nm²", "Selective deposition: Mo(MeCp)(CO)₂(NO) [dicarbonyl(methylcyclopentadienyl)(nitrosyl)molybdenum], after each inhibitor, on two surfaces. The first is bare W(110), and the second is amorphous Si₃N₄ with 4.3 NH₂ and 4.3 NH per nm²"], "method": "Plane-wave PAW DFT, on periodic slabs. Learned potentials quenched any glass and proposed the poses and paths, and r²SCAN+rVV10 refined the lowest, so it gives the structures, bond lengths and charges. The other functionals' energies are single points on those structures, with hybrids only where the slab has a gap. A lower pose or path may exist, and only a few sorts of first reaction were searched. On a layer those were up to three sorts at what is left of the surface, and one attack on the inhibitor.", "known_errors": "Such calculations failed our test of whether they predict a measured selectivity. A kinetic rule, which we fixed beforehand, turned their energies into a call of growth on one surface, on the other, or with no selectivity. It was right for 22 of 50 published cases (44%), where always saying “no selectivity” is right for 25. Of the 25 selective cases it got 6 and had 3 backwards, and it called 9 of the other 25 selective. Where all the functionals agreed it was right for 19 of 38. On 24 further cases it got 11, as does that same guess. This tests the slabs, the energies and that rule together, and says nothing of any one energy's accuracy. The simpler comparisons of rates that are given here weren't tested themselves, and neither they nor the methods' agreement should be read as a forecast of whether or where a film grows. Each surface is one small, ideal patch, which is taken to stay as it is. A rate is that of the most reactive site that was found, however scarce, so a face with few such sites can seem as reactive as one with many. Steps, grain boundaries, dirt, later reactions, the precursor's decomposition in the gas and the growth of nuclei are left out, so a ratio of first steps' rates isn't a film's selectivity. This method's transition states missed our check against measurements: r²SCAN+rVV10 put 18 of 19, mostly of small molecules on silicon and metals, lower against the gas than experiments do, and was off by 0.38 eV on average (76% of their mean size, or 3.7 decades in a rate at 250 °C), and rev-vdW-DF2 by 0.30 eV (59%). A second check judged r²SCAN+rVV10's mean errors by pass marks that we fixed beforehand. Its measurements are mostly of small molecules, and its desorptions mostly of weakly bound ones, near 200 K. The 55 free-energy barriers to desorption from metals were 22% off, mostly too high, which passes, but is no better than guessing one value for all (rev-vdW-DF2 was 30% off, mostly too low, and misses). Without Au and Ag r²SCAN+rVV10's error is 32%, which would miss. The 31 on bare oxides and graphite were 18% off, which passes (rev-vdW-DF2 was 29% off, and misses). The 20 prefactors of desorption were 1.5 decades off, mostly too high, which only just passes, but is no better than guessing one value for all. The 16 free-energy barriers to a first reaction on metals were 26% off, mostly too low, which misses (rev-vdW-DF2 was 26% off, mostly too low, and misses). The 14 free-energy barriers to a layer's decomposition on metals were 51% off, mostly too high, which misses, and is no better than guessing one value for all (rev-vdW-DF2 was 50% off, and misses). The worst was four times too high, in a perfect layer that left its fragments no free site, and 3 more layers gave no value. The 10 chances that a precursor reacts at a collision were 4.2 decades off, too high in 8, which misses, and is no better than guessing one value for all (rev-vdW-DF2 was 4.0 decades off, too high in 8, and misses). About half of those references are our estimates from the dose that saturates a face, whereas the calculation is for its best site. The 12 chances that H₂ or CH₄ reacts at a collision with a metal were 1.6 decades off, too high in 12, which passes (rev-vdW-DF2 was 1.0 decades off, too high in 10, and passes). The 43 full layers' densities were 27% off, which misses. On metals the outcome was right for 42 of 43 molecules that react on heating, and 18 of 27 that leave whole, which misses. Another 5 of its slowest cases hadn't ended. No rate was checked for a precursor of Mo, Ru or Hf, on a native oxide, or for any precursor on a layer. The Si₃N₄ slab isn't in its lowest form. The values here count from the slab as it was prepared, unless they say otherwise.", "definitions": "Energies are electronic ones, in eV, with no zero-point term. A binding energy, a top and a reaction energy count from the surface and the molecule apart, and are negative where they lie lower. A reaction's top is its highest saddle, or what stands in for one, and its products may lie higher still. Its barrier is that top above the whole molecule's bound state, as it's given. No barrier was searched between that state and the gas or a path's start, so the desorption barrier is taken as the binding's size. A reaction's values are those of the site where its path was followed, and its product may lie lower at another. A table of the fastest reaction's rates takes each method's own fastest at each temperature. But on a layer each reaction's way in from the gas was followed too, and gives the top where it's the harder step. A layer's loss counts from the intact layer, with any co-reactant apart. It's that of one of the better-held molecules, so a weaker one may go sooner, and the last ones later. A method that has no value for it is given r²SCAN+rVV10's in the fates. Those and the uptakes are a freshly dosed layer's, before any co-reactant. A star marks what is bound to the surface, and ·H a molecule or ligand that has taken up a hydrogen.", "rates": {"about": "Rates are by transition-state theory, from each named method's energies on r²SCAN+rVV10's structures, with a value for each temperature. The spread is the range of the methods' logarithms. rev-vdW-DF2 and optB88-vdW are close kin, so their agreement shows little. Gases are ideal, with their translation, rigid rotation, symmetry number and spin. Calculated vibrations are r²SCAN+rVV10's harmonic ones, of the whole molecule and of the surface's light atoms that it engages. A small imaginary one counts as real, and any under 50 cm⁻¹ is raised to that. Estimated vibrations come from a rule of ours, which turns a gas's rigid motions into soft vibrations and is fitted to calculated ones, so their prefactors are only typical ones. On 919 calculated states, most of them outside that fit, it misses the free energy's thermal part by 12% on average (about 13-fold in a rate at 280 °C), and by far more with bulky ligands, so it's shifted to match a like calculated state where there is one. For a bulky precursor that is bonded or reacting on an insulator's layer, that shift instead comes from fits of ours to how tightly its structure is held, made on about 4,000 calculated states. With each face left out in turn, they miss those states' thermal part by 5% on average (about threefold in a rate at 250 °C). They're less sure in the most crowded states, and at a top that is no saddle. On a conductor's layer the same fits are used, and are less sure, since they were made on insulators. They're corrected there by half of their mean miss on the clean face, for that precursor or else for others. Every site is taken to cover 0.2 nm², to match the calculated one, to ignore its neighbours and to trap each molecule that strikes it while it's empty. Desorption follows from that by detailed balance. “At once” marks a constant over kT/h, about 10¹³ s⁻¹, where this theory fails and no spread is given. A reaction's rate is how fast an unreacted site is converted for good, if that were its only reaction. A product can fall back until its by-product leaves, or until a further step uses it up, which is assumed to take a second. Only the time that a site spends unreacted is counted, so a rate can exceed that step's. A reaction with no barrier, whose product lies below the bound molecule, is taken straight from the gas, with no wait as that molecule, so its rate is an upper limit. A layer's group that leaves as a molecule counts as lost only once it's in the gas. An H atom that splits off an arriving molecule on a metal is assumed not to return. The rate includes the wait for a molecule, so it can't exceed the collisions, and methods that all reach that limit may still differ on the barrier. Tunnelling, other conformers and a weakly bound molecule's free gliding are left out, so the spread isn't the whole error. These are single steps on an ideal face, and not rates of growth.", "celsius": [150, 250, 350], "pressures_Pa": {"precursor": 10, "inhibitor": 100, "co-reactant": 100}}, "surfaces": {"W(110)": {"is": "bare W(110)", "work_function_eV": {"r²SCAN+rVV10": 4.99}}, "Si₃N₄": {"is": "amorphous Si₃N₄ with 4.3 NH₂ and 4.3 NH per nm²", "note": "This is one patch of 1.2 nm² of one glass, whose sites differ from each other and from other patches'. Its top has tetrahedra that share an edge, which may be unusually reactive.", "slab's_band_edges_from_the_vacuum_eV": {"r²SCAN+rVV10": {"highest_filled": -4.53, "lowest_empty": -0.76}, "HSE06-D3(BJ)": {"highest_filled": -5.15, "lowest_empty": -0.75}}}}, "precursor_on_the_clean_surfaces": {"W(110)": {"doubts": ["Some of these results are doubtful; see the notes after them."], "whole_molecule": {"held_by": "4 bonds between its Mo and the face's W, 6 bonds between its C and the face's W, 3 bonds between its N and the face's W and 3 bonds between its O and the face's W", "shortest_distances_Å": {"its Mo to the face's W": 2.66, "its C to the face's W": 2.06, "its N to the face's W": 2.02}, "its_most_stretched_bond": "N–O, by 24%", "bader_charge_of_the_bound_molecule_e": -3.11, "binding_energy_eV": {"r²SCAN+rVV10": -7.07, "rev-vdW-DF2": -6.22, "optB88-vdW": -6.0, "spread": "1.07 eV (15%)"}, "vibrations": "calculated", "desorption": {"log10_prefactor_per_second_at_250_C": 21.7, "log10_rate_constant_per_second": {"r²SCAN+rVV10": [-62.9, -46.7, -35.7], "rev-vdW-DF2": [-52.8, -38.5, -28.9], "optB88-vdW": [-50.1, -36.4, -27.1], "spread": [12.8, 10.3, 8.6]}}}, "fastest_reaction_by_r²SCAN+rVV10_at_250_C": {"equation": "Mo(MeCp)(CO)₂(NO) → O* + C₈H₇MoNO₂*", "doubts": ["Some of these results are doubtful; see the notes after them."], "sort": "scission of its N–O bond", "bader_charge_of_the_gas's_atoms_at_its_end_e": -4.17, "reaction_energy_eV": {"r²SCAN+rVV10": -11.29, "rev-vdW-DF2": -10.16, "optB88-vdW": -9.91, "spread": "1.38 eV (12%)"}, "vibrations": "calculated", "notes_on_the_results": {"doubts": ["No barrier was found on the path to its product, so its rate is an upper limit."]}}, "log10_rate_of_the_fastest_reaction_per_site_per_second": {"r²SCAN+rVV10": [4.2, 4.2, 4.1], "rev-vdW-DF2": [4.2, 4.2, 4.1], "optB88-vdW": [4.2, 4.2, 4.1], "spread": [0.0, 0.0, 0.0]}, "other_reactions": [{"equation": "Mo(MeCp)(CO)₂(NO) → Mo(MeCp)(CO)(NO)* + CO*", "r²SCAN+rVV10": {"reaction_energy_eV": -7.12}, "notes_on_the_results": {"doubts": ["At 250 °C its product mostly falls back."]}}], "notes_on_the_results": {"doubts": ["The bound molecule has a bond far longer than in the gas (N–O, by 24%), so it's only loosely called whole."]}}, "Si₃N₄": {"cell": "1.16 nm², 105 atoms before the gas, 1×1 k-points and 540 eV", "doubts": ["Some of these results are doubtful; see the notes after them."], "whole_molecule": {"held_by": "no bond or hydrogen bond, going by distances", "shortest_distances_Å": {"its Mo to the face's H": 3.07}, "bader_charge_of_the_bound_molecule_e": -0.04, "binding_energy_eV": {"r²SCAN+rVV10": -0.87, "rev-vdW-DF2": -0.76, "optB88-vdW": -1.0, "HSE06-D3(BJ)": -1.0, "ωB97M-V": -0.97, "spread": "0.24 eV (28%)"}, "vibrations": "calculated", "desorption": {"log10_prefactor_per_second_at_250_C": 18.1, "log10_rate_constant_per_second": {"r²SCAN+rVV10": [9.0, 10.7, 11.9], "rev-vdW-DF2": [10.3, 11.8, 12.8], "optB88-vdW": [7.5, 9.5, 10.9], "HSE06-D3(BJ)": [7.4, 9.4, 10.8], "ωB97M-V": [7.8, 9.8, 11.1], "spread": [2.9, 2.4, 2.0]}}}, "fastest_reaction_by_r²SCAN+rVV10_at_250_C": {"equation": "Mo(MeCp)(CO)₂(NO) → Mo(MeCp)(CO)(NO)* + CO", "sort": "loss of its CO to the gas", "lengths_at_its_top_Å": {"Mo–C, parting": 2.54, "Mo–N, forming": 2.22}, "barrier_eV": {"r²SCAN+rVV10": 1.27, "rev-vdW-DF2": 1.29, "optB88-vdW": 1.26, "HSE06-D3(BJ)": 1.28, "ωB97M-V": 1.16, "spread": "0.13 eV (10%)"}, "top_eV": {"r²SCAN+rVV10": 0.4, "rev-vdW-DF2": 0.53, "optB88-vdW": 0.27, "HSE06-D3(BJ)": 0.28, "ωB97M-V": 0.19, "spread": "0.34 eV (85%)"}, "reaction_energy_with_the_by_product_in_the_gas_eV": {"r²SCAN+rVV10": 0.24, "rev-vdW-DF2": 0.35, "optB88-vdW": 0.14, "HSE06-D3(BJ)": -0.01, "ωB97M-V": -0.22, "spread": "0.57 eV (237%)"}, "desorption_barrier_of_the_by_product_eV": {"r²SCAN+rVV10": 0.2, "rev-vdW-DF2": 0.17, "optB88-vdW": 0.24, "HSE06-D3(BJ)": 0.2, "ωB97M-V": 0.2, "spread": "0.07 eV (35%)"}, "vibrations": "calculated", "log10_prefactor_per_second_at_250_C": 12.5}, "log10_rate_of_the_fastest_reaction_per_site_per_second": {"r²SCAN+rVV10": [-7.2, -6.1, -5.4], "rev-vdW-DF2": [-8.7, -7.3, -6.4], "optB88-vdW": [-5.6, -4.8, -4.3], "HSE06-D3(BJ)": [-5.7, -4.9, -4.4], "ωB97M-V": [-4.7, -4.1, -3.7], "spread": [4.0, 3.2, 2.7]}, "other_reactions": [{"equation": "N–H* + Mo(MeCp)(CO)₂(NO) → N–Mo(CO)₂(NO)* + MeCpH", "r²SCAN+rVV10": {"reaction_energy_with_the_by_product_in_the_gas_eV": 0.72, "the_same_with_the_product_settled_to_a_lower_form_which_the_rates_do_not_use_eV": 0.35}}], "notes_on_the_results": {"doubts": ["D3's coefficients for Mo switch near these structures, by a step of about 0.09 eV for each such atom, so HSE06-D3(BJ)'s values are less sure."]}}}, "inhibitor_on_the_clean_surfaces": {"W(110)": {"doubts": ["Some of these results are doubtful; see the notes after them."], "whole_molecule": {"held_by": "1 bond between its C and the face's W and 3 bonds between its O and the face's W", "shortest_distances_Å": {"its C to the face's W": 2.2, "its O to the face's W": 2.11}, "its_most_stretched_bond": "C–O, by 21%", "bader_charge_of_the_bound_molecule_e": -1.06, "binding_energy_eV": {"r²SCAN+rVV10": -2.12, "rev-vdW-DF2": -1.82, "optB88-vdW": -1.83, "spread": "0.30 eV (14%)"}, "vibrations": "calculated", "desorption": {"log10_prefactor_per_second_at_250_C": 18.9, "log10_rate_constant_per_second": {"r²SCAN+rVV10": [-5.9, -1.2, 2.0], "rev-vdW-DF2": [-2.4, 1.7, 4.5], "optB88-vdW": [-2.5, 1.6, 4.4], "spread": [3.5, 2.9, 2.5]}}}, "fastest_reaction_by_r²SCAN+rVV10_at_250_C": {"equation": "AcOH → OAc* + H*, by O–H scission", "sort": "scission of its O–H bond", "lengths_at_its_top_Å": {"O–H, parting": 1.28}, "bader_charge_of_the_gas's_atoms_at_its_end_e": -1.18, "vibrations": "calculated and estimated", "log10_prefactor_per_second_at_250_C": 15.1}, "other_reactions": [{"equation": "AcOH → C₂H₃O₂* + H*, by C–H scission", "doubts": ["Some of these results are doubtful; see the notes after them."], "notes_on_the_results": {"doubts": ["Its reaction energy is that of a lower form of the product, to which no way was calculated."]}}], "notes_on_the_results": {"doubts": ["The bound molecule has a bond far longer than in the gas (C–O, by 21%), so it's only loosely called whole."]}}, "Si₃N₄": {"cell": "1.16 nm², 105 atoms before the gas, 1×1 k-points and 540 eV", "whole_molecule": {"held_by": "1 hydrogen bond between its H and the face's N and 2 hydrogen bonds between its O and the face's H", "shortest_distances_Å": {"its H to the face's N": 1.56, "its O to the face's H": 1.89}, "its_most_stretched_bond": "O–H, by 8%", "bader_charge_of_the_bound_molecule_e": -0.1, "binding_energy_eV": {"r²SCAN+rVV10": -1.02, "rev-vdW-DF2": -0.93, "optB88-vdW": -1.04, "HSE06-D3(BJ)": -1.05, "ωB97M-V": -0.95, "spread": "0.12 eV (12%)"}, "vibrations": "calculated", "desorption": {"log10_prefactor_per_second_at_250_C": 18.2, "log10_rate_constant_per_second": {"r²SCAN+rVV10": [6.9, 9.0, 10.5], "rev-vdW-DF2": [7.9, 9.9, 11.2], "optB88-vdW": [6.6, 8.9, 10.3], "HSE06-D3(BJ)": [6.5, 8.8, 10.3], "ωB97M-V": [7.8, 9.8, 11.1], "spread": [1.4, 1.1, 0.9]}}}, "fastest_reaction_by_r²SCAN+rVV10_at_250_C": {"equation": "NH₂* + AcOH → OAc* + NH₃", "doubts": ["Some of these results are doubtful; see the notes after them."], "sort": "condensation of its O–H with the face's N–H group", "lengths_at_its_top_Å": {"O–H, parting": 1.55, "H–N, forming": 1.07, "Si–O, forming": 2.17}, "reaction_energy_with_the_by_product_in_the_gas_eV": {"r²SCAN+rVV10": -0.68, "rev-vdW-DF2": -0.58, "optB88-vdW": -0.68, "HSE06-D3(BJ)": -0.63, "ωB97M-V": -0.69, "spread": "0.11 eV (16%)"}, "desorption_barrier_of_the_by_product_eV": {"r²SCAN+rVV10": 0.33, "rev-vdW-DF2": 0.28, "optB88-vdW": 0.34, "HSE06-D3(BJ)": 0.29, "ωB97M-V": 0.34, "spread": "0.06 eV (18%)"}, "vibrations": "calculated and estimated", "log10_prefactor_per_second_at_250_C": 13.3, "notes_on_the_results": {"doubts": ["Its top has no imaginary vibration among the atoms that were moved, so it's very flat, or needs more of the face to move."]}}, "other_reactions": [{"equation": "AcOH → OAc* + H*, by O–H scission, opening one of the face's Si–N bonds", "notes_on_the_results": {"doubts": ["At 250 °C its product mostly falls back."]}}]}}, "inhibitor_layers": {"W(110)": {"molecules_in_the_cell": 11, "molecules_per_nm2": 7.4, "height_Å": 4.7, "bonds_to_the_face": {"O–W": {"for_each_molecule": 1.9, "mean_Å": 2.08}}, "share_of_the_face_hidden_from_above": 0.98, "widest_opening_from_above_Å": 0.5, "widest_opening_with_one_missing_Å": 0.9, "energy_of_adding_the_first_eV": {"r²SCAN+rVV10": -2.27, "rev-vdW-DF2": -2.1, "optB88-vdW": -2.2, "spread": "0.17 eV (7%)"}, "loss_by_heat": {"equation": "C₂H₃O₂* → C₂H₃O* + O*", "doubts": ["An acid's layer on a metal may also decompose by C–H scission, which wasn't searched, and so may go far sooner than this.", "Some of these results are doubtful; see the notes after them."], "top_eV": {"r²SCAN+rVV10": 2.2, "rev-vdW-DF2": 2.13, "optB88-vdW": 2.17, "spread": "0.07 eV (3%)"}, "reaction_energy_eV": {"r²SCAN+rVV10": 2.0, "rev-vdW-DF2": 1.94, "optB88-vdW": 1.96, "spread": "0.06 eV (3%)"}, "vibrations": "calculated and estimated", "log10_rate_of_crossing_its_top_per_molecule_per_second": {"r²SCAN+rVV10": [-12.4, -7.5, -4.1], "rev-vdW-DF2": [-11.5, -6.8, -3.5], "optB88-vdW": [-12.0, -7.2, -3.9], "spread": [0.9, 0.7, 0.6]}, "notes_on_the_results": {"doubts": ["By r²SCAN+rVV10 at 250 °C its product mostly falls back, so its rate of crossing is an upper limit on its decomposing by this path.", "In C₂H₃O₂* → C₂H₃O* + O* nothing was followed to the gas. Its products lie where the path ended, which may be far above their lowest places. So the molecule may decompose nearly as fast as it crosses that top.", "The layer is crowded, in that its weakest molecule gains 1.5 eV less than a lone one in r²SCAN+rVV10. Any one molecule's loss can relieve that, so a fast loss may only thin the layer."]}}, "loss_by_H₂": {"equation": "C₂H₃O₂* + H₂ → AcOH + H*", "doubts": ["Some of these results are doubtful; see the notes after them."], "top_eV": {"r²SCAN+rVV10": 1.62, "rev-vdW-DF2": 1.67, "optB88-vdW": 1.7, "spread": "0.08 eV (5%)"}, "reaction_energy_with_the_by_product_in_the_gas_eV": {"r²SCAN+rVV10": 1.76, "rev-vdW-DF2": 1.6, "optB88-vdW": 1.8, "spread": "0.20 eV (11%)"}, "vibrations": "calculated", "log10_rate_per_molecule_per_second": {"r²SCAN+rVV10": [-16.1, -12.2, -9.5], "rev-vdW-DF2": [-16.7, -12.7, -10.0], "optB88-vdW": [-17.1, -13.0, -10.2], "spread": [1.0, 0.8, 0.7]}, "notes_on_the_results": {"doubts": ["The layer is crowded, in that its weakest molecule gains 1.5 eV less than a lone one in r²SCAN+rVV10. Any one molecule's loss can relieve that, so a fast loss may only thin the layer."]}}}, "Si₃N₄": {"form": "a layer of C₂H₃O₂ from AcOH, held by O–Si bonds, in place of some of the face's NH₂ (AcOH + NH₂* → C₂H₃O₂* + NH₃)", "molecules_in_the_cell": 5, "molecules_per_nm2": 4.3, "height_Å": 2.9, "bonds_to_the_face": {"O–Si": {"for_each_molecule": 1.0, "mean_Å": 1.67}}, "hydrogen_bonds": {"the face's N–H to its O": {"for_each_molecule": 0.6, "mean_Å": 2.16}}, "share_of_the_face_hidden_from_above": 0.73, "widest_opening_from_above_Å": 3.4, "widest_opening_with_one_missing_Å": 3.4, "face's_protons_left_in_the_cell": {"N–H": 5}, "energy_of_adding_the_first_eV": {"r²SCAN+rVV10": -0.74, "rev-vdW-DF2": -0.68, "optB88-vdW": -0.79, "HSE06-D3(BJ)": -0.7, "ωB97M-V": -0.77, "spread": "0.11 eV (15%)"}, "loss_by_heat": {"equation": "C₂H₃O₂* + H* → AcOH", "doubts": ["Some of these results are doubtful; see the notes after them."], "top_eV": {"r²SCAN+rVV10": 2.13, "rev-vdW-DF2": 2.08, "optB88-vdW": 2.16, "HSE06-D3(BJ)": 2.16, "ωB97M-V": 2.2, "spread": "0.12 eV (6%)"}, "note": "In r²SCAN+rVV10 its top is crossed far faster than this, and the rate is set by the escape of what leaves.", "reaction_energy_with_the_by_product_adsorbed_eV": {"r²SCAN+rVV10": 1.95, "rev-vdW-DF2": 1.85, "optB88-vdW": 1.94, "HSE06-D3(BJ)": 1.97, "ωB97M-V": 2.05, "spread": "0.20 eV (10%)"}, "reaction_energy_with_the_by_product_in_the_gas_eV": {"r²SCAN+rVV10": 4.13, "rev-vdW-DF2": 3.84, "optB88-vdW": 4.05, "HSE06-D3(BJ)": 4.16, "ωB97M-V": 4.24, "spread": "0.40 eV (10%)"}, "vibrations": "calculated", "log10_rate_per_molecule_per_second": {"r²SCAN+rVV10": [-30.1, -20.9, -14.6], "rev-vdW-DF2": [-26.7, -18.1, -12.3], "optB88-vdW": [-29.2, -20.1, -14.0], "HSE06-D3(BJ)": [-30.4, -21.1, -14.9], "ωB97M-V": [-31.4, -21.9, -15.5], "spread": [4.7, 3.8, 3.2]}, "notes_on_the_results": {"doubts": ["One of its bonds parts where no saddle was located, so its saddle is that of another stage.", "Its saddle is very loose, or another motion's.", "The layer is crowded, in that its weakest molecule gains 0.3 eV less than a lone one in r²SCAN+rVV10. Any one molecule's loss can relieve that, so a fast loss may only thin the layer."]}}, "loss_by_H₂": {"equation": "C₂H₃O₂* + H₂ → AcOH + H*", "doubts": ["Some of these results are doubtful; see the notes after them."], "top_eV": {"r²SCAN+rVV10": 1.9, "rev-vdW-DF2": 1.85, "optB88-vdW": 1.92, "HSE06-D3(BJ)": 1.91, "ωB97M-V": 2.11, "spread": "0.26 eV (14%)"}, "reaction_energy_with_the_by_product_in_the_gas_eV": {"r²SCAN+rVV10": 1.1, "rev-vdW-DF2": 0.97, "optB88-vdW": 1.14, "HSE06-D3(BJ)": 0.94}, "vibrations": "calculated", "log10_rate_per_molecule_per_second": {"r²SCAN+rVV10": [-20.7, -16.2, -13.2], "rev-vdW-DF2": [-20.1, -15.8, -12.8], "optB88-vdW": [-21.0, -16.5, -13.4], "HSE06-D3(BJ)": [-20.8, -16.4, -13.3], "ωB97M-V": [-23.3, -18.3, -15.0], "spread": [3.2, 2.5, 2.2]}, "notes_on_the_results": {"doubts": ["The layer is crowded, in that its weakest molecule gains 0.3 eV less than a lone one in r²SCAN+rVV10. Any one molecule's loss can relieve that, so a fast loss may only thin the layer."]}}}}, "precursor_on_a_full_layer": {"W(110)": {"cell": "1.48 nm², with 161 atoms in the slab and its layer, 2×2 k-points and a cutoff of 540 eV", "whole_molecule": {"held_by": "no bond or hydrogen bond, going by distances", "shortest_distances_Å": {"its H to an inhibitor's H": 2.23}, "height_of_its_Mo_above_the_undisturbed_layer's_highest_heavy_atom_Å": 3.8, "bader_charge_of_the_bound_molecule_e": -0.05, "binding_energy_eV": {"r²SCAN+rVV10": -0.53, "rev-vdW-DF2": -0.43, "optB88-vdW": -0.65, "spread": "0.22 eV (42%)"}, "vibrations": "estimated", "desorption": {"log10_rate_constant_per_second": {"r²SCAN+rVV10": [12.9, "at once", "at once"], "rev-vdW-DF2": ["at once", "at once", "at once"], "optB88-vdW": [11.5, 12.7, "at once"]}}}, "fastest_reaction_by_r²SCAN+rVV10_at_250_C": {"equation": "[C₂H₃O₂]* + Mo(MeCp)(CO)₂(NO) → [C₂H₃O₂]Mo(MeCp)(CO)(NO)* + CO, where the inhibitor's group is in square brackets", "doubts": ["Its by-product was started where a simple model of dispersion holds it well, so it may bind more strongly elsewhere on the surface.", "Some of these results are doubtful; see the notes after them."], "sort": "an attack at a lone pair of the inhibitor's O", "lengths_at_its_top_Å": {"Mo–C, parting": 2.32, "Mo–O, forming": 2.26}, "barrier_eV": {"r²SCAN+rVV10": 1.76, "rev-vdW-DF2": 1.81, "optB88-vdW": 1.71, "spread": "0.10 eV (6%)"}, "reaction_energy_with_the_by_product_in_the_gas_eV": {"r²SCAN+rVV10": 0.85, "rev-vdW-DF2": 0.96, "optB88-vdW": 0.71, "spread": "0.25 eV (29%)"}, "desorption_barrier_of_the_by_product_eV": {"r²SCAN+rVV10": 0.14, "rev-vdW-DF2": 0.11, "optB88-vdW": 0.17, "spread": "0.06 eV (43%)"}, "vibrations": "estimated", "log10_prefactor_per_second_at_250_C": 11.2, "notes_on_the_results": {"doubts": ["Its saddle wasn't followed down to the reactants and the products."]}}, "log10_rate_of_the_fastest_reaction_per_site_per_second": {"r²SCAN+rVV10": [-17.3, -14.6, -12.6], "rev-vdW-DF2": [-19.2, -16.1, -13.9], "optB88-vdW": [-15.4, -13.0, -11.3], "spread": [3.8, 3.1, 2.6]}, "other_reactions": [{"equation": "Mo(MeCp)(CO)₂(NO) → Mo(MeCp)(CO)(NO)* + CO*", "doubts": ["Some of these results are doubtful; see the notes after them."], "notes_on_the_results": {"doubts": ["At 250 °C its product mostly falls back.", "Its product is a neutral MoC₈H₇NO₃ with no bond to the face or the layer, which could desorb. That wasn't calculated, so its rate isn't that of anything's staying, and leaves out any escape before that product falls back.", "The search moved inhibitors by up to 2.2 Å across the face, and the energies include that. No barrier to those moves was calculated, so the layer may block more than this shows."]}}]}, "Si₃N₄": {"cell": "1.16 nm², with 125 atoms in the slab and its layer, 1×1 k-points and a cutoff of 540 eV", "doubts": ["Some of these results are doubtful; see the notes after them."], "whole_molecule": {"held_by": "no bond or hydrogen bond, going by distances", "shortest_distances_Å": {"its O to an inhibitor's H": 2.41}, "height_of_its_Mo_above_the_undisturbed_layer's_highest_heavy_atom_Å": 1.5, "bader_charge_of_the_bound_molecule_e": 0.01, "binding_energy_eV": {"r²SCAN+rVV10": -0.88, "rev-vdW-DF2": -0.75, "optB88-vdW": -1.07, "HSE06-D3(BJ)": -0.88, "ωB97M-V": -1.01, "spread": "0.32 eV (36%)"}, "vibrations": "estimated", "desorption": {"log10_prefactor_per_second_at_250_C": 17.9, "log10_rate_constant_per_second": {"r²SCAN+rVV10": [8.7, 10.5, 11.6], "rev-vdW-DF2": [10.3, 11.8, 12.7], "optB88-vdW": [6.4, 8.6, 10.1], "HSE06-D3(BJ)": [8.8, 10.6, 11.7], "ωB97M-V": [7.1, 9.2, 10.6], "spread": [3.9, 3.2, 2.6]}}}, "fastest_reaction_by_r²SCAN+rVV10_at_250_C": {"equation": "[C₂H₃O₂]* + Mo(MeCp)(CO)₂(NO) → [C₂H₃O₂]Mo(MeCp)(CO)(NO)* + CO, where the inhibitor's group is in square brackets", "doubts": ["Some of these results are doubtful; see the notes after them."], "sort": "an attack at a lone pair of the inhibitor's O", "lengths_at_its_top_Å": {"Mo–C, parting": 2.53, "Mo–O, forming": 2.45}, "barrier_eV": {"r²SCAN+rVV10": 1.99, "rev-vdW-DF2": 1.91, "optB88-vdW": 1.93, "HSE06-D3(BJ)": 2.04, "ωB97M-V": 2.02, "spread": "0.13 eV (7%)"}, "reaction_energy_with_the_by_product_in_the_gas_eV": {"r²SCAN+rVV10": 0.87, "rev-vdW-DF2": 0.92, "optB88-vdW": 0.66, "HSE06-D3(BJ)": 0.78, "ωB97M-V": 0.46, "spread": "0.46 eV (53%)"}, "desorption_barrier_of_the_by_product_eV": {"r²SCAN+rVV10": 0.1, "rev-vdW-DF2": 0.11, "optB88-vdW": 0.16, "HSE06-D3(BJ)": 0.13, "ωB97M-V": 0.11, "spread": "0.06 eV (60%)"}, "vibrations": "estimated", "log10_prefactor_per_second_at_250_C": 12.3, "notes_on_the_results": {"doubts": ["Its saddle wasn't followed down to the reactants and the products."]}}, "log10_rate_of_the_fastest_reaction_per_site_per_second": {"r²SCAN+rVV10": [-15.5, -12.8, -11.0], "rev-vdW-DF2": [-16.2, -13.4, -11.5], "optB88-vdW": [-12.5, -10.5, -9.0], "HSE06-D3(BJ)": [-16.2, -13.5, -11.6], "ωB97M-V": [-14.3, -11.9, -10.3], "spread": [3.7, 3.0, 2.6]}, "other_reactions": [{"equation": "Mo(MeCp)(CO)₂(NO) → Mo(MeCp)(CO)(NO)* + CO", "doubts": ["Some of these results are doubtful; see the notes after them."], "r²SCAN+rVV10": {"reaction_energy_with_the_by_product_in_the_gas_eV": 1.29}, "notes_on_the_results": {"doubts": ["Its saddle wasn't followed down to the reactants and the products."]}}, {"equation": "N–H* + Mo(MeCp)(CO)₂(NO) → N–Mo(CO)₂(NO)* + MeCpH", "r²SCAN+rVV10": {"reaction_energy_with_the_by_product_in_the_gas_eV": 1.32}}], "notes_on_the_results": {"doubts": ["D3's coefficients for Mo switch near these structures, by a step of about 0.12 eV for each such atom, so HSE06-D3(BJ)'s values are less sure."]}}}, "precursor_on_a_layer_with_one_molecule_missing": {"W(110)": {"cell": "1.48 nm², with 154 atoms in the slab and its layer, 2×2 k-points and a cutoff of 540 eV", "whole_molecule": {"held_by": "no bond or hydrogen bond, going by distances", "shortest_distances_Å": {"its O to an inhibitor's H": 2.56}, "height_of_its_Mo_above_the_undisturbed_layer's_highest_heavy_atom_Å": 4.0, "bader_charge_of_the_bound_molecule_e": -0.13, "binding_energy_eV": {"r²SCAN+rVV10": -0.49, "rev-vdW-DF2": -0.42, "optB88-vdW": -0.62, "spread": "0.20 eV (41%)"}, "vibrations": "estimated", "desorption": {"log10_rate_constant_per_second": {"r²SCAN+rVV10": ["at once", "at once", "at once"], "rev-vdW-DF2": ["at once", "at once", "at once"], "optB88-vdW": [11.8, 13.0, "at once"]}}}, "fastest_reaction_by_r²SCAN+rVV10_at_250_C": {"equation": "Mo(MeCp)(CO)₂(NO) → O* + C₈H₇MoNO₂*", "doubts": ["Some of these results are doubtful; see the notes after them."], "sort": "scission of its N–O bond", "lengths_at_its_top_Å": {"N–O, parting": 1.61}, "barrier_eV": {"r²SCAN+rVV10": 1.6, "rev-vdW-DF2": 1.85, "optB88-vdW": 1.67, "spread": "0.25 eV (16%)"}, "top_eV": {"r²SCAN+rVV10": 1.11, "rev-vdW-DF2": 1.43, "optB88-vdW": 1.05, "spread": "0.38 eV (34%)"}, "reaction_energy_eV": {"rev-vdW-DF2": -1.15, "optB88-vdW": -1.46}, "vibrations": "estimated", "log10_prefactor_per_second_at_250_C": 10.5, "notes_on_the_results": {"doubts": ["Its product is a neutral MoC₈H₇NO₂ with no bond to the face or the layer, which could desorb. That wasn't calculated, so its rate isn't that of anything's staying, and leaves out any escape before that product falls back."]}}, "log10_rate_of_the_fastest_reaction_per_site_per_second": {"r²SCAN+rVV10": [-16.7, -14.2, -12.4], "rev-vdW-DF2": [-20.5, -17.2, -15.0], "optB88-vdW": [-15.9, -13.6, -11.9], "spread": [3.6, 3.1]}, "other_reactions": [{"equation": "[C₂H₃O₂]* + Mo(MeCp)(CO)₂(NO) → [C₂H₃O₂]Mo(MeCp)(CO)(NO)* + CO, where the inhibitor's group is in square brackets", "doubts": ["Some of these results are doubtful; see the notes after them."], "r²SCAN+rVV10": {"top_eV": 1.79, "reaction_energy_with_the_by_product_in_the_gas_eV": 1.46}, "notes_on_the_results": {"doubts": ["Its saddle wasn't followed down to the reactants and the products."]}}]}, "Si₃N₄": {"cell": "1.16 nm², with 121 atoms in the slab and its layer, 1×1 k-points and a cutoff of 540 eV", "whole_molecule": {"held_by": "no bond or hydrogen bond, going by distances", "shortest_distances_Å": {"its O to the face's Si": 2.9}, "height_of_its_Mo_above_the_undisturbed_layer's_highest_heavy_atom_Å": 1.0, "bader_charge_of_the_bound_molecule_e": -0.01, "binding_energy_eV": {"r²SCAN+rVV10": -0.86, "rev-vdW-DF2": -0.72, "HSE06-D3(BJ)": -0.9, "ωB97M-V": -0.97}, "vibrations": "estimated", "desorption": {"log10_prefactor_per_second_at_250_C": 17.9, "log10_rate_constant_per_second": {"r²SCAN+rVV10": [8.9, 10.7, 11.8], "rev-vdW-DF2": [10.6, 12.0, 13.0], "optB88-vdW": [7.4, 9.4, 10.8], "HSE06-D3(BJ)": [8.6, 10.4, 11.6], "ωB97M-V": [7.7, 9.6, 10.9], "spread": [3.2, 2.6, 2.2]}}}, "fastest_reaction_by_r²SCAN+rVV10_at_250_C": {"equation": "[C₂H₃O₂]* + Mo(MeCp)(CO)₂(NO) → [C₂H₃O₂]Mo(MeCp)(CO)(NO)* + CO, where the inhibitor's group is in square brackets", "sort": "an attack at a lone pair of the inhibitor's O", "lengths_at_its_top_Å": {"Mo–C, parting": 2.44, "Mo–O, forming": 2.44}, "barrier_eV": {"r²SCAN+rVV10": 1.67, "rev-vdW-DF2": 1.65, "optB88-vdW": 1.58, "HSE06-D3(BJ)": 1.8, "ωB97M-V": 1.61, "spread": "0.22 eV (13%)"}, "top_eV": {"r²SCAN+rVV10": 0.81, "rev-vdW-DF2": 0.93, "optB88-vdW": 0.58, "HSE06-D3(BJ)": 0.9, "ωB97M-V": 0.64, "spread": "0.35 eV (43%)"}, "reaction_energy_with_the_by_product_in_the_gas_eV": {"r²SCAN+rVV10": 0.77, "rev-vdW-DF2": 0.87, "optB88-vdW": 0.61, "HSE06-D3(BJ)": 0.72, "ωB97M-V": 0.35, "spread": "0.52 eV (68%)"}, "desorption_barrier_of_the_by_product_eV": {"r²SCAN+rVV10": 0.3, "rev-vdW-DF2": 0.27, "optB88-vdW": 0.37, "HSE06-D3(BJ)": 0.29, "ωB97M-V": 0.29, "spread": "0.10 eV (33%)"}, "vibrations": "calculated and estimated", "log10_prefactor_per_second_at_250_C": 13.0}, "log10_rate_of_the_fastest_reaction_per_site_per_second": {"r²SCAN+rVV10": [-11.3, -9.3, -8.0], "rev-vdW-DF2": [-12.7, -10.5, -8.9], "optB88-vdW": [-8.6, -7.2, -6.2], "HSE06-D3(BJ)": [-12.4, -10.2, -8.7], "ωB97M-V": [-9.3, -7.7, -6.6], "spread": [4.1, 3.3, 2.7]}, "other_reactions": [{"equation": "Mo(MeCp)(CO)₂(NO) → Mo(MeCp)(CO)(NO)* + CO", "r²SCAN+rVV10": {"reaction_energy_with_the_by_product_in_the_gas_eV": 0.68}}, {"equation": "N–H* + Mo(MeCp)(CO)₂(NO) → N–Mo(CO)₂(NO)* + MeCpH", "r²SCAN+rVV10": {"top_eV": 1.44, "reaction_energy_with_the_by_product_in_the_gas_eV": 1.0}}]}}, "comparison": {"about": "These are calculated steps on ideal slabs, and no forecast of whether or where a film grows, even where the methods agree. A rule that we built on such steps called 22 of 50 published cases of selective deposition rightly (44%), where always saying “no selectivity” gets 25. What follows comes from the same states as the rates above. The precursor's uptake is how often an empty site gains it for at least a second. Where the bound molecule stays that long, every collision is assumed to count, less any that a calculated saddle before that state turns back. Otherwise it's the collisions times the chance of its likeliest reaction that leaves its central atom there. It has a range where a product can fall back or carry that atom off, or where the whole molecule, if it ignored its neighbours, would fill most sites but leaves within a second, as the further step that uses that state up takes a second or no time. Where r²SCAN+rVV10 has a by-product leave within that second, its calculated exit is the further step, and gives no range. By our own criterion the inhibitor stays where a lone molecule takes the layer's form within 100 s at 100 Pa, and then can't return to the gas within a second. A form that loses an H to a metal, or an acidic one to a bare metallic nitride's N or a metal's adsorbed O (whose hop to the metal is assumed), stays instead unless it's over 0.2 eV uphill in free energy, with that H adsorbed or gone as H₂ at 0.1 Pa, and always where we lack the H's energy. The layer is then taken to be complete, unless heat removes one of its molecules, or takes one over the top of a scission on a metal (other than a β hydrogen's), within a second, which may only thin it, and the precursor then has no rate. Nor has it where a form that wouldn't last crosses such a top, or loses one of two fragments other than H, sooner than it returns to the gas. Otherwise, where no form stays the surface is taken to be clean, though a few molecules may still break there, and where only another form does, whose layer wasn't calculated, the precursor has no rate. A layer is full by our own cut-off on what a further molecule gains, and a missing molecule's site is as it was before the inhibitor came. Further bonds, cross-links and reactions of a molecule's leftover ligands are left out, and only a few sorts of loss were searched. A form that has given off a by-product is assumed not to return, though on a hydroxylated oxide it might, by taking a neighbouring OH's proton.", "the_inhibitor's_fate": {"W(110)": {"note": "These leave out a possible way of decomposing, which wasn't searched.", "r²SCAN+rVV10": ["stays", "stays", "stays"], "rev-vdW-DF2": ["stays", "stays", "stays but may not fill its layer"], "optB88-vdW": ["stays", "stays", "stays"]}, "Si₃N₄": {"r²SCAN+rVV10": ["stays", "stays", "stays"], "rev-vdW-DF2": ["stays", "stays", "stays"], "optB88-vdW": ["stays", "stays", "stays"], "HSE06-D3(BJ)": ["stays", "stays", "stays"], "ωB97M-V": ["stays", "stays", "stays"]}}, "log10_of_the_precursor's_uptake_on_W(110)_over_that_on_Si₃N₄": {"without the inhibitor": {"r²SCAN+rVV10": [11.4, 10.3, 9.5], "rev-vdW-DF2": [12.9, 11.5, 10.5], "optB88-vdW": [9.8, 9.0, 8.4], "spread": [3.1, 2.5, 2.1]}}, "at_250_C": {"the inhibitor": "By r²SCAN+rVV10, on W(110) the inhibitor stays, and on Si₃N₄ it stays. On W(110) the layer may decompose far sooner than calculated, by a scission that wasn't searched.", "without the inhibitor": "By r²SCAN+rVV10, on W(110) the precursor binds by 7.1 eV and stays, and is assumed to be taken up at every collision, which is an upper limit, as any barrier on its way in is left out. On W(110) its bound state already has a bond far longer than in the gas, and so is partly reacted. On Si₃N₄ the precursor is taken up by reacting (Mo(MeCp)(CO)₂(NO) → Mo(MeCp)(CO)(NO)* + CO), at about 10^-6 s⁻¹. Its calculated uptake is at least tenfold faster on W(110) by all 3 methods."}}}